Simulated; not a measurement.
{"formula": "ZnBeSe2", "space_group": "I-42d", "property": "Pockels effect", "method": {"name": "r²SCAN perturbation theory for χ⁽²⁾, the Raman tensors, the Born charges and the vibrations at Γ, in a clamped cell at 0 K and at low optical frequency", "program": "The DFT code, with our own scripts for combining those by Veithen, Gonze and Ghosez's formula", "known_error": "In our tests on ten bulk crystals with gaps over 1.5 eV in r²SCAN, a main entry was typically 16% from the measured one and 0.6 to 1.3 times it, but three or four times off against films of AlN and GaN, and other entries were rougher."}, "notes": ["r is in Voigt's notation, with x, y and z along a, b and c. Symmetry gives the entries that aren't listed, and all change sign in the inverted crystal.", "Each largest value is over all polarisations of the light and directions of the field. The field's sense, which isn't given, is the one that makes r positive, and its parts' signs follow that.", "A field E changes the refractive index n by −n³rE/2.", "The remaining notes are on the crystal's structure and ground state.", "The gap in r²SCAN is typically 20 to 30% too narrow, by our tests."], "values": {"largest_r_pm_per_V": 1.24, "largest_n3r_pm_per_V": 18.3, "largest_n3r_over_the_permittivity_along_the_field_pm_per_V": 2.12, "of_the_largest_r": {"light_polarised": "at θ = 64° from z and φ = 45° from x", "field": "at θ = 38° from z and φ = 45° from x", "electrons_part_pm_per_V": 1.36, "ions_part_pm_per_V": -0.13, "clamped_permittivity_along_the_field": 8.62, "vibrations_that_give_most": [{"frequency_cm-1": 122, "part_pm_per_V": 0.44, "kinetic_energy": "52% on Se and 42% on Zn"}, {"frequency_cm-1": 222, "part_pm_per_V": -0.22, "kinetic_energy": "70% on Se and 29% on Zn"}, {"frequency_cm-1": 454, "part_pm_per_V": -0.22, "kinetic_energy": "90% on Be"}]}, "r_pm_per_V": {"r63": -1.2, "r41": -0.97}, "electrons_parts_pm_per_V": {"r63": -1.2, "r41": -1.23}, "ions_parts_pm_per_V": {"r63": 0.0, "r41": 0.26}, "refractive_indices_for_light_polarised": {"across c": 2.46, "along c": 2.427}}, "structure": {"cell": {"a": 5.434, "c": 10.711}, "sites": [["Zn", "4a", 0, 0, 0], ["Be", "4b", 0, 0, 0.5], ["Se", "8d", 0.2815, 0.25, 0.125]], "relaxed_in": "r²SCAN", "starting_structure": "a calculated one, made by putting other elements into a structure from the Materials Project or the Crystallography Open Database and relaxing it with the learned potential PET-OMat"}, "ground_state": {"method": "r²SCAN", "program": "dft", "energy_above_hull_meV_per_atom": 10, "magnetic_order": "none"}, "notes_on_the_results": {"notes": ["The electrons' response keeps r²SCAN's own gap, which is about 3.2 eV on its k-mesh, though a mesh can miss the band edges. The cell is clamped, as above its acoustic resonances, so the part that a piezoelectric strain adds is left out.", "The product n³r is largest for about the same light and field as r.", "The ratio of n³r to the clamped permittivity along the field is largest for about the same light and field as r."]}, "run_times": {"this_property": ["r²SCAN DFPT Raman tensors and χ⁽²⁾ with their ground state (8 atoms, 3×3×3 k-mesh, 7×7×7 k-mesh for the density and further k-points of its own for the field's response): 37 s on 16 vCPUs (AMD EPYC).", "r²SCAN DFPT Γ-point phonons, permittivity and Born charges with their ground state (8 atoms, 75 k-points, 75-point k-mesh for the density and further k-points of its own for the field's response): 17 s on 16 vCPUs (AMD EPYC).", "Together these used 14 vCPU-minutes."]}}